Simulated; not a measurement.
{"title": "HF splitting its H–F bond over TiF and O, with H₂O as the proton's relay, on fluorinated rutile TiO₂(110), with 5.2 terminal F and 5.2 bridging F per nm²", "sort": "a cation's further halogenation", "process": "chemical etching, by neutral molecules or atoms in a vacuum, with no ions, light or solvent", "equation": "*TiF + *O + HF(g) + H₂O(g) → *TiF–F + *O–H + H₂O(g)", "notation": "A star marks an atom that is bound to the rest of the solid, a dot a dangling bond, and (g) one molecule or atom in the gas. A cation is written with every halogen that touches it, shared ones included, and without its other anions, so that isn't its valence.", "surface": "fluorinated rutile TiO₂(110), with 5.2 terminal F and 5.2 bridging F per nm².", "molecules": ["HF, hydrogen fluoride", "H₂O, water"], "series": [{"series": "A molecule parts over two of the surface's atoms (the etchant: HF; the surface: fluorinated rutile TiO₂(110), with 5.2 terminal F and 5.2 bridging F per nm²; the site: 1; the cation's halogens: F; the atoms to which its halves are drawn: Ti and O)", "what_changes": "the proton's relay", "here": "H₂O"}, {"series": "A molecule parts over two of the surface's atoms (the etchant: HF; the proton's relay: H₂O; the cation's halogens: F; the atoms to which its halves are drawn: a cation and O)", "what_changes": "the surface and its site", "here": "fluorinated rutile TiO₂(110), with 5.2 terminal F and 5.2 bridging F per nm²; site 1, Ti and O"}], "method": {"slab": "The slab was cut from the bulk crystal, with 3 trilayers, of which the lowest is held. Some of the top layer's O were each exchanged for two F, at places that were sought with the learned potential PET-MAD and ranked in r²SCAN+rVV10. Its back has split water, which stands in for the crystal below. For this record DFT relaxed all but the 54 held atoms of the slab's 132 (Ti₃₆H₁₂O₇₂F₁₂), in a periodic cell of 10.97 by 10.97 Å at 72° (1.15 nm²) that is 25 Å high.", "dft": "Plane-wave PAW DFT, with a cutoff of 570 eV (around which the plane waves fade out), a 2×2 mesh of k-points shifted from Γ by 0.5 and 0.5 of a step, Gaussian smearing of 0.01 eV and a dipole correction. Each gas is one molecule in a box, at the same cutoff. Structures were converged on r²SCAN+rVV10's own forces, to 0.03 eV/Å unless a doubt says otherwise, by our optimiser, in which a learned potential only chooses the next point. Each energy is then a single point with a search for lower electronic states, magnetic ones included. The values in HSE06-D3(BJ), rev-vdW-DF2, RPBE and ωB97M-V are such single points on r²SCAN+rVV10's structures, and not those methods' own minima or saddles. RPBE has no dispersion term, so can put a state that dispersion binds, as it does a large adsorbed molecule, far too high.", "search": "Paths were searched with the potential PET-MAD (PET-MAD-S 1.6, learned from r²SCAN without spin), with D3(BJ) added. From 5 choices of reacting atoms it relaxed 161 poses with the bonds half made, tried to climb from 11 of them to saddles, and drove the bonds from 16 other starts, and found 18 paths, repeats included. 6 of the lowest paths were then tried in DFT. The record gives one that runs downhill from the gas if there is one, and otherwise the lowest, preferring those without side reactions. Each saddle has a negative curvature in DFT, and was followed down on both sides. A lower path, or another reaction altogether, may exist. Any barrier between the gas and the path's start wasn't searched for in DFT. Beside those counts, a second search from 28 new starts, with another learned potential, offered DFT two further paths. The lowest product was also sought by a second search, from new starts.", "zero_point_terms": "They are harmonic, from the vibrations of 14 atoms at and around the reacting bonds, with all the others held.", "warnings": "The optimiser's points go through the program's interface for dynamics, which can warn of a trajectory's energy whenever the search jumps to an unrelated structure. A real change of electronic state at a given structure shows against its single point, and is then listed as a doubt."}, "known_errors": ["This sort of step hasn't been checked against measurements. Where 17 saddles from the same search were set against experiments, mostly for small molecules on silicon and metals, r²SCAN+rVV10's energy from the gas was off by 0.38 eV on average (70% of their mean size), and too low in 16.", "In a random 44 steps with a whole barrier, a harder search from another seed moved that by a mean 0.04 eV (3%), and lowered no highest saddle by over 0.05 eV, but in two it found only a barrier 0.3 or 0.5 eV (5 or 48%) higher. Of eight with a partial or stray path, it lowered one by 1.05 eV (75% of those barriers' mean). Of 11 with no barrier, it gave a saddle in one. ", "Energies are electronic ones, extrapolated to no smearing, with no zero-point, thermal or entropy terms and no spin–orbit coupling. They hold for this slab and coverage, and the slab's size wasn't varied for this case."], "doubts": ["Some of these results are doubtful; see the notes after them."], "reacting_bonds": {"mechanism_searched": "The molecule's F goes to Ti. Its H goes to O. The proton goes by way of H₂O, which takes it and gives up one of its own.", "site_and_mechanism": "over two bonded atoms", "bonds_to_form": ["Ti97–F133", "O135–H134", "O118–H136"], "bonds_to_break": ["F133–H134", "O135–H136"], "bonds_free_to_break_or_stay": ["Ti97–O118"]}, "outcome": "One saddle was found on the path. The step's largest rise is from the adsorbed complex to the products apart. The path's end is barely a minimum, and would hardly last.", "values": [{"quantity": "barrier, for a later part of the step", "definition": "The energy of the saddle less that of the adsorbed complex. The path itself starts 0.15 eV above the latter, and no barrier between those two was calculated.", "eV": {"r²SCAN+rVV10": 0.82, "HSE06-D3(BJ)": 1.1, "rev-vdW-DF2": 0.85, "RPBE": 1.07, "ωB97M-V": 1.02}, "agreement": "The slab's 4 methods with dispersion span 0.28 eV, or 34% of r²SCAN+rVV10's value.", "zero_point_term_to_add_eV": {"r²SCAN+rVV10": -0.01}}, {"quantity": "saddle's energy from the gas, for a later part of the step", "definition": "The energy of the saddle less that of the reactants apart. It's negative where the saddle lies below the gas's level.", "eV": {"r²SCAN+rVV10": -0.06, "HSE06-D3(BJ)": 0.33, "rev-vdW-DF2": 0.13, "RPBE": 0.88, "ωB97M-V": 0.23}, "agreement": "The slab's 4 methods with dispersion disagree on the sign, and span 0.39 eV. RPBE, without dispersion, has the opposite sign to r²SCAN+rVV10.", "zero_point_term_to_add_eV": {"r²SCAN+rVV10": 0.15}}, {"quantity": "reverse barrier, for a part of the step", "definition": "The energy of the saddle less that of the path's end.", "eV": {"r²SCAN+rVV10": 0.01, "HSE06-D3(BJ)": 0.04, "rev-vdW-DF2": 0.01, "RPBE": 0.08, "ωB97M-V": 0.06}, "agreement": "The slab's 4 methods with dispersion span 0.05 eV.", "zero_point_term_to_add_eV": {"r²SCAN+rVV10": -0.06}}, {"quantity": "largest rise", "definition": "Each method's own largest rise from one state to a later one, between the reactants and the products, among the states that it calculated. In r²SCAN+rVV10 it's from the adsorbed complex to the products apart. In r²SCAN+rVV10 its surface after the step lies 0.55 eV above the lowest product found, so a better way to the gas may need up to that much less.", "eV": {"r²SCAN+rVV10": 1.5, "HSE06-D3(BJ)": 1.65, "rev-vdW-DF2": 1.45, "RPBE": 1.17, "ωB97M-V": 1.54}, "agreement": "The slab's 4 methods with dispersion span 0.20 eV, or 13% of r²SCAN+rVV10's value.", "zero_point_term_to_add_eV": {"r²SCAN+rVV10": -0.01}}, {"quantity": "adsorption energy", "definition": "The energy of the adsorbed complex less that of the reactants apart. It's negative where the gas binds, before it reacts. Only places near the reacting sites were searched.", "eV": {"r²SCAN+rVV10": -0.88, "HSE06-D3(BJ)": -0.77, "rev-vdW-DF2": -0.72, "RPBE": -0.2, "ωB97M-V": -0.79}, "agreement": "The slab's 4 methods with dispersion agree on the sign, and span 0.16 eV, or 18% of r²SCAN+rVV10's value. RPBE, without dispersion, has the same sign as r²SCAN+rVV10.", "zero_point_term_to_add_eV": {"r²SCAN+rVV10": 0.16}}, {"quantity": "reaction energy", "definition": "The energy of the products apart less that of the reactants apart. It's negative where the step releases energy. The surface after was relaxed from this path's end, and may not be in its lowest form.", "eV": {"r²SCAN+rVV10": 0.63, "HSE06-D3(BJ)": 0.88, "rev-vdW-DF2": 0.73, "RPBE": 0.97, "ωB97M-V": 0.75}, "agreement": "The slab's 4 methods with dispersion agree on the sign, and span 0.25 eV, or 40% of r²SCAN+rVV10's value. RPBE, without dispersion, has the same sign as r²SCAN+rVV10.", "zero_point_term_to_add_eV": {"r²SCAN+rVV10": 0.15}}, {"quantity": "reaction energy to the lowest product found", "definition": "The same equation's energy, to the lowest product found, which another step's search on this surface had reached, and DFT relaxed again here. No path to that product was calculated. This case's series take this value. Its route or site: over two bonded atoms. In it O85 is bonded to H136, Ti67 and Ti72; Ti97 is bonded to F133, F130, O117, F129, O118 and F124; F133 is bonded to Ti97; H136 is bonded to O85. The lowest product also has Ti97–F124 and Ti97–F129 formed, and Ti97–O109 and Ti97–O114 parted, which its energy includes. In the lowest product H136 lies 2.8 Å under Ti97, where it may not get directly from the gas.", "eV": {"r²SCAN+rVV10": 0.07, "HSE06-D3(BJ)": 0.33, "rev-vdW-DF2": 0.07, "RPBE": 0.0, "ωB97M-V": 0.15}, "agreement": "The slab's 4 methods with dispersion agree on the sign, and span 0.26 eV."}, {"quantity": "reaction energy before anything leaves", "definition": "The energy of the path's end less that of the reactants apart.", "eV": {"r²SCAN+rVV10": -0.07, "HSE06-D3(BJ)": 0.29, "rev-vdW-DF2": 0.12, "RPBE": 0.8, "ωB97M-V": 0.17}, "agreement": "The slab's 4 methods with dispersion disagree on the sign, and span 0.36 eV. RPBE, without dispersion, has the opposite sign to r²SCAN+rVV10.", "zero_point_term_to_add_eV": {"r²SCAN+rVV10": 0.21}}, {"quantity": "desorption energy of what leaves", "definition": "The energy of the products apart less that of the path's end. It includes the surface's relaxation afterwards, and no barrier to it was searched for. In r²SCAN+rVV10 its surface after the step lies 0.55 eV above the lowest product found, so a better way to the gas may need up to that much less.", "eV": {"r²SCAN+rVV10": 0.7, "HSE06-D3(BJ)": 0.59, "rev-vdW-DF2": 0.61, "RPBE": 0.17, "ωB97M-V": 0.58}, "agreement": "The slab's 4 methods with dispersion agree on the sign, and span 0.12 eV, or 17% of r²SCAN+rVV10's value. RPBE, without dispersion, has the same sign as r²SCAN+rVV10.", "zero_point_term_to_add_eV": {"r²SCAN+rVV10": -0.06}}], "notes": ["No rate is given, since the barrier or the vibrations that were calculated don't support one."], "states": {"about": "All of these are r²SCAN+rVV10's, unless a key names another method. An atom's number is its place in the cell, and a bonded neighbour is any atom within about 1.3 times the sum of the covalent radii, which at a saddle can be a mere contact. Energies count from the surface before the step, with any arriving gas far away. An imaginary wavenumber is from DFT's curvature along a direction that the optimiser's model gave, so its size is a lower limit. Stiff vibrations are the harmonic ones above 1300 cm⁻¹, of the atoms around the reacting bonds alone. A slab's gap and edges are those of the whole thin slab at its k-points, surface states and underside included, so they aren't the material's own. Those points omit Γ, so they can overstate even the slab's gap, and serve only to compare states. Where a molecule has no bound empty level, its LUMO is a state of its box. The dipole is the whole cell's, and is positive where its positive end is on top.", "in_order": [{"state": "the surface before the step", "is": "a minimum", "lengths_Å": {"Ti97–O118": 1.92}, "bonded_neighbours_Å": {"Ti97": "F130 1.75, O118 1.92, O117 1.93, O109 2.02, O114 2.02, O85 2.08", "O118": "Ti97 1.92, Ti100 1.93, Ti106 2.03"}, "bader_charges_e": {"Ti97": 2.4, "O118": -1.19}, "gap_eV": {"r²SCAN+rVV10": 2.2, "HSE06-D3(BJ)": 3.37}, "band_edges_from_the_vacuum_eV": {"r²SCAN+rVV10": {"highest_filled": -9.13, "lowest_empty": -6.92}, "HSE06-D3(BJ)": {"highest_filled": -9.97, "lowest_empty": -6.6}}, "dipole_e_Å": -1.5}, {"state": "the first arriving gas", "is": "a molecule of HF", "lengths_Å": {"F133–H134": 0.92}, "stiff_vibrations_per_cm": [4095], "bonded_neighbours_Å": {"F133": "H134 0.92", "H134": "F133 0.92"}, "bader_charges_e": {"F133": -0.72, "H134": 0.72}, "homo_lumo_gap_eV": {"r²SCAN+rVV10": 9.73, "HSE06-D3(BJ)": 10.74}}, {"state": "the second arriving gas", "is": "a molecule of H₂O", "lengths_Å": {"O135–H136": 0.96}, "stiff_vibrations_per_cm": [1643, 3811, 3912], "bonded_neighbours_Å": {"O135": "H136 0.96, H137 0.96", "H136": "O135 0.96"}, "bader_charges_e": {"O135": -1.14, "H136": 0.57}, "homo_lumo_gap_eV": {"r²SCAN+rVV10": 7.22, "HSE06-D3(BJ)": 7.97}}, {"state": "the adsorbed complex", "is": "a minimum off the path, the lowest that was found with the gas whole, which may lie at another site", "energy_eV": -0.88, "lengths_Å": {"O135–H134": 1.63, "F133–H134": 0.95, "O135–H136": 0.97, "H136–F129": 2.1, "H136–F130": 2.29}, "stiff_vibrations_per_cm": [1636, 3420, 3751, 3874], "bonded_neighbours_Å": {"F129": "Ti102 1.78", "F130": "Ti97 1.77", "F133": "H134 0.95", "H134": "F133 0.95", "O135": "H137 0.96, H136 0.97", "H136": "O135 0.97"}, "bader_charges_e": {"F129": -0.62, "F130": -0.6, "F133": -0.77, "H134": 0.74, "O135": -1.17, "H136": 0.62, "sum over the atoms from the gas": 0.01}, "gap_eV": {"r²SCAN+rVV10": 2.18, "HSE06-D3(BJ)": 3.38}, "dipole_e_Å": -1.27}, {"state": "the path's start", "is": "a minimum", "energy_eV": -0.73, "lengths_Å": {"Ti97–F133": 1.9, "O135–H134": 1.03, "O118–H136": 3.24, "F133–H134": 1.42, "O135–H136": 0.97, "Ti97–O118": 2.09}, "other_bonds_since_the_reactants": "O85–Ti97 parted"}, {"state": "the saddle", "is": "a saddle", "energy_eV": -0.06, "lengths_Å": {"Ti97–F133": 1.82, "O135–H134": 0.97, "O118–H136": 1.2, "F133–H134": 1.86, "O135–H136": 1.26, "Ti97–O118": 2.11}, "angles_deg": {"H134–F133–Ti97": 109, "O118–Ti97–F133": 85, "F133–H134–O135": 126, "H136–O135–H134": 102, "O135–H136–O118": 175, "Ti97–O118–H136": 94}, "imaginary_wavenumber_per_cm": 374, "stiff_vibrations_per_cm": [1482, 1570, 1625, 3619, 3689], "bonded_neighbours_Å": {"Ti97": "F130 1.77, F133 1.82, O114 1.93, O109 2.07, O118 2.11, O117 2.20", "O118": "H136 1.20, Ti100 2.05, Ti97 2.11, Ti106 2.18", "F133": "Ti97 1.82", "H134": "O135 0.97", "O135": "H137 0.97, H134 0.97, H136 1.26", "H136": "O118 1.20, O135 1.26"}, "bader_charges_e": {"Ti97": 2.4, "O118": -1.27, "F133": -0.64, "H134": 0.65, "O135": -1.17, "H136": 0.63}, "gap_eV": {"r²SCAN+rVV10": 2.21, "HSE06-D3(BJ)": 3.38}, "dipole_e_Å": -1.09, "other_bonds_since_the_reactants": "O85–Ti97 parted"}, {"state": "the path's end", "is": "a minimum", "energy_eV": -0.07, "lengths_Å": {"Ti97–F133": 1.8, "O135–H134": 0.97, "O118–H136": 1.07, "F133–H134": 1.98, "O135–H136": 1.46, "Ti97–O118": 2.13}, "stiff_vibrations_per_cm": [1356, 1397, 1617, 1949, 3716, 3798], "bonded_neighbours_Å": {"Ti97": "F130 1.76, F133 1.80, O114 1.93, O109 2.06, O118 2.13, O117 2.24", "O118": "H136 1.07, Ti100 2.09, Ti97 2.13, Ti106 2.19", "F133": "Ti97 1.80", "H134": "O135 0.97", "O135": "H137 0.97, H134 0.97", "H136": "O118 1.07"}, "bader_charges_e": {"Ti97": 2.4, "O118": -1.29, "F133": -0.62, "H134": 0.63, "O135": -1.16, "H136": 0.64}, "gap_eV": {"r²SCAN+rVV10": 2.21, "HSE06-D3(BJ)": 3.38}, "dipole_e_Å": -1.14, "other_bonds_since_the_reactants": "O85–Ti97 parted"}, {"state": "the surface after the step", "is": "a minimum", "lengths_Å": {"Ti97–F133": 1.79, "O118–H136": 0.98, "Ti97–O118": 2.29}, "stiff_vibrations_per_cm": [3559], "bonded_neighbours_Å": {"Ti97": "F130 1.74, F133 1.79, O109 1.98, O114 2.01, O117 2.15, O118 2.29", "O118": "H136 0.98, Ti100 2.10, Ti106 2.12, Ti97 2.29", "F133": "Ti97 1.79", "H136": "O118 0.98"}, "bader_charges_e": {"Ti97": 2.4, "O118": -1.26, "F133": -0.6, "H136": 0.63}, "gap_eV": {"r²SCAN+rVV10": 2.21, "HSE06-D3(BJ)": 3.38}, "band_edges_from_the_vacuum_eV": {"r²SCAN+rVV10": {"highest_filled": -9.19, "lowest_empty": -6.98}, "HSE06-D3(BJ)": {"highest_filled": -10.03, "lowest_empty": -6.65}}, "dipole_e_Å": -1.53, "other_bonds_since_the_reactants": "O85–Ti97 parted"}, {"state": "the leaving gas", "is": "a molecule of H₂O", "lengths_Å": {"O135–H134": 0.96}, "stiff_vibrations_per_cm": [1643, 3810, 3914], "bonded_neighbours_Å": {"H134": "O135 0.96", "O135": "H134 0.96, H137 0.96"}, "bader_charges_e": {"H134": 0.57, "O135": -1.14}, "homo_lumo_gap_eV": {"r²SCAN+rVV10": 7.22, "HSE06-D3(BJ)": 7.97}}]}, "structures": {"about": "Positions in Å of the reacting groups and the atoms that hold them, with the vacuum along +z. The minima and saddles are r²SCAN+rVV10's. The slab is periodic in its plane, so two bonded atoms may be printed a cell apart.", "the path's start": "Ti97 3.27 10.53 15.62; Ti100 5.59 12.12 14.74; Ti106 6.44 8.67 14.68; O109 3.74 12.33 14.88; O114 1.42 10.65 14.94; O117 2.92 8.57 14.87; O118 5.24 10.28 14.97; F130 2.80 11.47 17.04; F133 3.90 9.43 17.03; H134 5.02 9.88 17.77; O135 5.87 10.36 18.12; H136 6.64 9.84 17.86; H137 5.90 11.25 17.55", "the saddle": "Ti97 3.20 10.55 15.72; Ti100 5.56 12.27 14.82; Ti106 6.49 8.62 14.72; O109 3.72 12.34 14.83; O114 1.41 10.67 15.02; O117 2.88 8.57 14.81; O118 5.27 10.31 15.34; F130 2.98 11.63 17.10; F133 3.48 9.34 17.06; H134 4.93 9.88 18.08; O135 5.78 10.22 17.74; H136 5.57 10.26 16.50; H137 5.84 11.16 17.95", "the path's end": "Ti97 3.19 10.57 15.76; Ti100 5.57 12.30 14.83; Ti106 6.50 8.60 14.72; O109 3.72 12.34 14.85; O114 1.41 10.67 15.03; O117 2.88 8.57 14.81; O118 5.27 10.31 15.35; F130 2.94 11.64 17.13; F133 3.48 9.35 17.06; H134 5.01 9.85 18.20; O135 5.84 10.17 17.81; H136 5.55 10.26 16.39; H137 5.93 11.10 18.07"}, "notes_on_the_results": {"doubts": ["Binding on this face swings with the number of layers. On the bare slab, split water is bound about 0.1 eV (8%) more strongly than the mean for six and seven layers, and NH₃ within 2% of it. The slab's highest filled level lies in its lower half, about 0.3 eV inside the upper half's gap. The slab's lowest empty level lies in its lower half, about 0.2 eV inside the upper half's gap. This is the ordered form. One in which a few F have changed places with in-plane O is lower by about 0.01 eV for each F.", "At the path's start F133–H134 parted already. No saddle was located for that, and one may lie higher.", "By the path's start F130 has already moved by over 1 Å, with O85–Ti97 parted. No saddle was located for that, and one may lie higher."]}, "run_times": ["search for the step's paths with the learned potential PET-MAD and D3(BJ) (137 atoms): 2,659 s on 16 vCPUs (Intel Xeon).", "starts for a second search with the learned potential PET-MAD and D3(BJ) (137 atoms): 400 s on 8 vCPUs (AMD EPYC).", "searches for saddles and their ends with a learned potential, and not DFT (137 atoms): 101 s on one shared H100.", "single points on a second search's paths with the learned potential PET-MAD and D3(BJ) (137 atoms): 268 s on 4 vCPUs (AMD EPYC).", "r²SCAN+rVV10 relaxation, with the learned potential PET-MAD choosing the steps, 13 runs (132 to 137 atoms): 119 to 445 s each on 16 vCPUs (AMD EPYC, AMD EPYC 9755, Intel Xeon, Intel Xeon 6975P-C).", "r²SCAN+rVV10 single point, with a search for lower electronic states, 16 runs (132 to 137 atoms): 253 to 609 s each on 16 vCPUs (AMD EPYC, AMD EPYC 9755, Intel Xeon).", "r²SCAN+rVV10 relaxation of a molecule in the DFT code, with the learned potential PET-MAD choosing the steps, 3 runs (2 to 3 atoms): 11 to 36 s each on 8 vCPUs (AMD EPYC, Intel Xeon).", "r²SCAN+rVV10 single point of a molecule in the DFT code, with a search for lower electronic states, 3 runs (2 to 3 atoms): 12 to 32 s each on 8 vCPUs (AMD EPYC, Intel Xeon).", "r²SCAN+rVV10 search for saddles and their ends in the DFT code, with the learned potential PET-MAD choosing the steps (137 atoms): 1,927 s on 16 vCPUs (Intel Xeon).", "search for the lowest product with the learned potential PET-MAD and D3(BJ), 2 runs (134 to 137 atoms): 406 to 662 s each on 16 vCPUs (AMD EPYC).", "first guesses at the step's saddles with the learned potential PET-MAD and D3(BJ) (134 atoms): 545 s on 16 vCPUs (AMD EPYC).", "relaxations with a learned potential, and not DFT (134 atoms): 51 s on one shared H100.", "checks of the proposed structures with the learned potential PET-MAD and D3(BJ) (134 atoms): 39 s on 8 vCPUs (AMD EPYC).", "rev-vdW-DF2 single point, with a search for lower electronic states, 2 runs (132 to 134 atoms): 132 to 191 s each on 16 vCPUs (AMD EPYC 9755, Intel Xeon).", "RPBE single point, with a search for lower electronic states, 2 runs (132 to 134 atoms): 181 to 182 s each on 16 vCPUs (AMD EPYC 9755, Intel Xeon).", "HSE06-D3(BJ) single point, with a search for lower electronic states (134 atoms): 34 s on one H100.", "ωB97M-V single point, with a search for lower electronic states, 2 runs (132 to 134 atoms): 82 to 84 s each on one H100.", "rev-vdW-DF2 single point of a molecule in the DFT code, with a search for lower electronic states, 3 runs (2 to 3 atoms): 9 to 13 s each on 8 vCPUs (AMD EPYC).", "RPBE single point of a molecule in the DFT code, with a search for lower electronic states, 3 runs (2 to 3 atoms): 6 s each on 8 vCPUs (AMD EPYC).", "HSE06-D3(BJ) single point of a molecule in the DFT code, with a search for lower electronic states, 3 runs (2 to 3 atoms): 11 to 12 s each on 8 vCPUs (AMD EPYC).", "ωB97M-V single point of a molecule in the DFT code, with a search for lower electronic states, 3 runs (2 to 3 atoms): 30 to 32 s each on 8 vCPUs (AMD EPYC).", "HSE06-D3(BJ) single point, with a search for lower electronic states (132 atoms): 1,357 s on 16 vCPUs (Intel Xeon).", "a run of the DFT code that needed more memory, 2 runs (132 to 134 atoms): 1,443 to 1,551 s each on 16 vCPUs (AMD EPYC 9R45, Intel Xeon).", "rev-vdW-DF2 single points on 4 structures in the DFT code, with a search for lower electronic states (137 atoms): 1,506 s on 16 vCPUs (Intel Xeon).", "RPBE single points on 4 structures in the DFT code, with a search for lower electronic states (137 atoms): 392 s on 16 vCPUs (AMD EPYC).", "HSE06-D3(BJ) single points on 4 structures in the DFT code, with a search for lower electronic states (137 atoms): 6,067 s on 16 vCPUs (AMD EPYC).", "ωB97M-V single points on 4 structures in the DFT code, with a search for lower electronic states (137 atoms): 313 s on one H100.", "r²SCAN+rVV10 force constants by finite differences in the DFT code, 5 runs (132 to 137 atoms): 1,825 to 3,683 s each on 16 vCPUs (AMD EPYC, Intel Xeon, Intel Xeon 6975P-C).", "r²SCAN+rVV10 force constants by finite differences in the DFT code, 3 runs (2 to 3 atoms): 25 to 66 s each on 8 vCPUs (AMD EPYC, Intel Xeon)."]}